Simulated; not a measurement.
{"formula": "RbZn4(BO3)3", "space_group": "P2/c", "property": "surface energy and band edges", "of": {"face": "(1 0 1)", "termination": "2 O, with Zn at 0.25 Å and B at 0.43 Å beneath it as cut"}, "method": {"name": "r²SCAN on a slab, with HSE06 for the band edges that are marked so", "program": "dft", "known_error": "In our tests on ten faces, ionisation energies were on average 0.4 eV off in HSE06 and 0.8 in r²SCAN, and up to 1.1 and 1.7 too low (MgO), and seven faces' affinities 0.3 and 0.4 eV off on average, and up to 0.9 and 1.2; the surface energy is untested."}, "notes": ["The band edges are the crystal's own, and leave out the face's states in the gap.", "The cut breaks 8.2 Rb–O (2.99 to 3.72 Å), 5.4 Zn–O (1.94 to 1.99 Å) and 2.7 B–O (1.34 Å) bonds per nm², for the two new faces together.", "The slab is bare and stoichiometric. A learned potential (PET-OMat) chose its cut and starting positions, from which r²SCAN relaxed it, with its middle held. A reconstruction may have been missed.", "The remaining notes are on the crystal's structure and ground state.", "The gap in r²SCAN is typically 20 to 30% too narrow, by our tests."], "caution": "Some of these results are doubtful; see the notes after them.", "structure": {"cell": {"a": 6.854, "b": 5, "c": 12.696, "beta": 92.46}, "sites": [["Rb", "2e", 0, 0.2289, 0.25], ["Zn", "4g", 0.209, 0.3348, 0.5609], ["Zn", "4g", 0.487, 0.1494, 0.1246], ["B", "2f", 0.5, 0.6538, 0.25], ["B", "4g", 0.1897, 0.1531, 0.9535], ["O", "2f", 0.5, 0.3773, 0.25], ["O", "4g", 0.0436, 0.2525, 0.8914], ["O", "4g", 0.2628, 0.1057, 0.4381], ["O", "4g", 0.2737, 0.2956, 0.0378], ["O", "4g", 0.4065, 0.2087, 0.669]], "relaxed_in": "r²SCAN", "starting_structure": "a measured one from the Crystallography Open Database", "slab": {"atoms": 102, "thickness_A": 17.8, "surface_cell": {"a": 5.0, "b": 14.68, "gamma": 90.0}}}, "values": {"surface_energy_J_per_m2": 0.84, "ionisation_energy_eV": 6.7, "electron_affinity_eV": 3.26, "ionisation_energy_hse06_eV": 7.58, "electron_affinity_hse06_eV": 2.82, "gap_at_face_eV": 3.22, "filled_surface_states_above_valence_top_eV": 0.22, "tensile_surface_stress_averaged_over_directions_N_per_m": -0.3, "outer_atoms_move_out_from_slab_middle_A": {"O": -0.18}}, "ground_state": {"method": "r²SCAN", "program": "dft", "energy_above_hull_meV_per_atom": 4, "magnetic_order": "none"}, "notes_on_the_results": {"notes": ["Relaxing forms new B–O bonds of 1.36 Å in place of severed ones.", "It moves O atoms by up to 1.2 Å, so the values are of a face that has rearranged, and may no longer end as it was cut."]}, "run_times": {"this_property": ["The learned potential PET-OMat, first guess at the structure, which DFT may not use (34 atoms): 16 s on 4 vCPUs (AMD EPYC).", "The learned potential PET-OMat, screening and relaxations of candidate slabs, 4 runs: from 2.8 min (at most 128 atoms, 1 face) to 14 min (at most 128 atoms, 12 faces) on 16 vCPUs, summing to 27 min.", "r²SCAN relaxation in a fixed cell, 5 runs (cell with vacuum): from 40 s (68 atoms, 6 k-points, 7 steps) to 77 s (136 atoms, 6 k-points, 6 steps) on 16 vCPUs (AMD EPYC), summing to 4.8 min.", "r²SCAN single point, 12 runs: from 8 s (34 atoms, 40 k-points) to 10 min (136 atoms, 48 k-points, cell with vacuum) on 16 vCPUs (AMD EPYC), summing to 18 min.", "r²SCAN single point (34 atoms, 32 k-points): 41 s on 4 vCPUs (Intel Xeon).", "r²SCAN single point with band energies, 2 runs (cell with vacuum): 90 s (102 atoms, 8 k-points, bands at 22 k-points) and 2.1 min (136 atoms, 6 k-points, bands at 14 k-points) on 16 vCPUs (AMD EPYC).", "r²SCAN single point with band energies, 2 runs (34 atoms, 18 k-points, bands at 1 k-point): 19 to 25 s each on 4 vCPUs (Intel Xeon).", "HSE06 single point with band energies (34 atoms, 18 k-points, bands at 1 k-point): 19 s on 16 vCPUs (AMD EPYC).", "HSE06 single point, 2 runs (68 atoms, cell with vacuum): 44 s (3 k-points) and 57 s (4 k-points) on 16 vCPUs (AMD EPYC).", "Together these used 15 vCPU-hours.", "These runs were for 4 cuts of its faces together."]}}